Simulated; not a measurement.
{"formula": "Pt3Al", "space_group": "Pm-3m", "property": "orbital make-up of the electronic states", "method": {"name": "r²SCAN, with Löwdin's projections of the states", "program": "our DFT code", "known_error": "In our tests on 61 crystals, our DFT code and VASP agreed within 0.05 eV on a centre and 1 point on a share nine times in ten, but another choice of orbitals often changes a share by 10 to 60% of itself, and typically moves a centre by 0.1 eV, or by 0.3 for an early metal's d and 0.7 for a metal's p."}, "notes": ["Our DFT code projects the states on free atoms' orbitals, made orthogonal by Löwdin's method, and our own script averages over energy, so counts and shares are approximate.", "A shell's centre is the mean energy of the middle 80% of its filled states, over all its element's atoms, and its marks are the means around their 10% and 90% points. Its count includes its share of the bonds, so a formally empty shell has one too.", "Energies are from the Fermi level, and states are counted down to −12 eV, or −17 for Al 3p. A shell may have gaps between its marks, so its centre is a mean and needn't be a level. Weight in a distant band can pull a mark far out, and the centre too.", "Densities of states are of both spins, and are converged to about 5%, except beside narrow peaks and in dips. Those at the Fermi level are averaged over about 0.1 eV, so beside a steep edge they take in its tail.", "The rest of the states lies in shells that aren't named, such as most elements' outer s, or in no orbital, as between the atoms. Most metals' empty p shells aren't projected on, so their neighbours' counts and shares take in part of that weight.", "These states are calculated without spin–orbit coupling, which would split Pt 5d.", "The remaining notes are on the crystal's structure and ground state.", "A real form can lie above another if it is made at high pressure or temperature. DFT can also misrank two forms, as r²SCAN puts rutile above anatase, and hcp Co above bcc."], "caution": "The crystal's structure or ground state is in some doubt; see the notes after the results.", "values": {"filled_shells": {"Pt 5d": {"electrons_per_atom": 8.9, "centre_eV": -3.62, "lower_mark_eV": -6.2, "upper_mark_eV": -1.2}, "Al 3p": {"electrons_per_atom": 2.1, "centre_eV": -5.02, "lower_mark_eV": -8.1, "upper_mark_eV": -1.6}}, "states_at_the_fermi_level_per_eV_per_atom": 0.69, "mean_states_per_eV_per_atom_in_ranges_from_the_fermi_level": {"−1.5 to 0 eV": 0.75, "−0.3 to 0 eV": 0.67, "0 to 0.3 eV": 0.57, "0 to 1.5 eV": 0.24}, "shares_at_the_fermi_level_percent": {"Pt 5d": 83, "Al 3p": 5, "the rest": 12}, "states_at_the_fermi_level_per_eV_per_atom_of_its_element": {"Pt 5d": 0.76, "Al 3p": 0.14}}, "structure": {"cell": {"a": 3.889}, "sites": [["Pt", "3c", 0, 0.5, 0.5], ["Al", "1a", 0, 0, 0]], "relaxed_in": "r²SCAN", "starting_structure": "a calculated one from the Materials Project"}, "ground_state": {"method": "r²SCAN", "program": "our DFT code", "energy_above_hull_meV_per_atom": 17, "magnetic_order": "none"}, "notes_on_the_results": {"notes": ["Within 1.5 eV of the Fermi level the density of states, per eV and atom and averaged over about 0.1 eV, is highest (1.07) at the lower end of that range. Within 1.5 eV of the Fermi level it is lowest (0.066) at +0.80 eV.", "The remaining notes are on the crystal's structure and ground state.", "The crystal lies 17 meV per atom above another structure of this formula, one from the Materials Project in space group P4/mbm."]}, "run_times": {"this_property": ["Our DFT code, r²SCAN single point with density of states (4 atoms, 9×9×9 k-mesh, 17×17×17 k-mesh for the density of states): 6 s on 4 vCPUs (AMD EPYC)."]}}